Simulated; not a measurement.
{"formula": "Li4GeS4", "space_group": "Pnma", "property": "relaxed structure and ground state", "method": {"name": "revPBE+D3", "program": "dft", "in_general": "The crystal is relaxed with density functional theory in a plane-wave PAW code, using revPBE+D3, with spin. That is revPBE, a GGA functional, with the D3(BJ) correction for dispersion forces. DFT starts from a learned potential's guess (PET-MAD or PET-OMat) where that lies near the starting structure, and from the starting structure too where the guess goes far. A few collinear magnetic orders are tried wherever a moment survives, and the relaxation keeps the starting symmetry unless such an order lowers it. All this is at 0 K, for perfectly ordered crystals, without zero-point energy, spin–orbit coupling or a Hubbard U."}, "structure": {"cell": {"a": 13.772, "b": 7.525, "c": 5.976}, "sites": [["Li", "4a", 0, 0, 0], ["Li", "4c", 0.0883, 0.25, 0.3744], ["Li", "8d", 0.1767, 0.4987, 0.8147], ["Ge", "4c", 0.4105, 0.25, 0.8582], ["S", "4c", 0.0644, 0.25, 0.7703], ["S", "4c", 0.4173, 0.25, 0.2284], ["S", "8d", 0.1591, 0.508, 0.2222]], "relaxed_in": "revPBE+D3", "starting_structure": "a measured one from the Crystallography Open Database", "before_relaxation": {"space_group": "Pnma", "cell": {"a": 14.034, "b": 7.755, "c": 6.15}, "sites": [["Li", "4a", 0, 0, 0], ["Li", "4c", 0.0873, 0.25, 0.3685], ["Li", "8d", 0.1768, 0.5027, 0.8003], ["Ge", "4c", 0.4108, 0.25, 0.8506], ["S", "4c", 0.061, 0.25, 0.7685], ["S", "4c", 0.4129, 0.25, 0.2034], ["S", "8d", 0.1572, 0.5149, 0.2242]]}}, "values": {"volume_Å3_per_atom": 17.2, "density_g_per_cm3": 2.45, "formation_energy_eV_per_atom": -1.163, "band_gap_eV": 2.43, "least_direct_gap_eV": 2.5, "magnetic_order": "none"}, "measured": ["Measured at an unlisted temperature: a = 14.034 Å, b = 7.755 Å and c = 6.150 Å (Solid State Ionics 154, 789, 2002; COD 1531922). The relaxed volume is 7.5% smaller. In the measured cell, the relaxed fractional coordinates put every atom within 0.17 Å of its measured place."], "notes_on_the_results": {"notes": ["Relaxed Li₄GeS₄: space group Pnma, 36 atoms in the primitive cell, 17.20 Å³ per atom, 2.45 g/cm³", "Neighbours: Li1 has 6 S (2 at 2.49, 2 at 2.56 and 2 at 2.73 Å) and 2 Li at 2.67 Å [LiS₆ octahedron, angles 86 to 94°]. Li2 and Li3 have 4 S at 2.33 to 2.45 Å [LiS₄, with angles of 94 to 125°]. Ge has 4 S (3 at 2.21 and 1 at 2.25 Å) [GeS₄ tetrahedron, angles 106 to 113°]. S1 has 1 Ge at 2.25 Å and 5 Li (1 at 2.39, 2 at 2.44 and 2 at 2.49 Å). S2 has 1 Ge at 2.21 Å and 5 Li (2 at 2.35, 1 at 2.43 and 2 at 2.73 Å). S3 has 1 Ge at 2.21 Å and 4 Li at 2.33 to 2.56 Å. The shortest Li–Ge distance is 2.92 Å.", "Formation energy: −1.163 eV per atom, from bcc Li (space group Im-3m), Ge (space group Fd-3m) and orthorhombic S₈ (space group Fddd).", "Magnetism: no moments survive from a start with parallel spins.", "Band gap (revPBE+D3): 2.43 eV, indirect, from Γ to a point near k = (0, 0, 0.33). The least direct gap is 2.50 eV, at Γ. Here k is in the reciprocal axes of the conventional cell."]}, "run_times": {"this_calculation": ["The learned potential PET-MAD, first guess at the structure, which DFT may not use (36 atoms): 14 s on 4 vCPUs (Intel Xeon).", "revPBE+D3 single point, 2 runs (36 atoms): 22 s (64 k-points) and 28 s (18 k-points, spin-polarised) on 4 vCPUs (AMD EPYC).", "revPBE+D3 relaxation (36 atoms, 18 k-points, 6 steps): 8 s on 16 vCPUs (AMD EPYC).", "revPBE+D3 single point with band energies, 2 runs (36 atoms, 18 k-points): 5 s (bands at 17 k-points) and 23 s (bands at 37 k-points) on 16 vCPUs.", "revPBE+D3 single point with band energies (36 atoms, 18 k-points, bands at 7 k-points): 12 s on 4 vCPUs (AMD EPYC).", "s-dftd3, D3 dispersion energies at several volumes (36 atoms): 1 s on 4 vCPUs (Intel Xeon).", "Together these used 15 vCPU-minutes."]}}